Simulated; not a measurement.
{"formula": "SrCu2S2", "space_group": "Fddd", "property": "band gap", "method": {"name": "HSE06, without phonons or spin–orbit coupling, but for the values that name the coupling", "program": "dft", "known_error": "In our tests on 80 compounds of Cu or Ag, HSE06 missed the measured gap by 0.35 eV on average, and was usually too narrow."}, "caution": "The crystal's structure or ground state is in some doubt; see the notes after the results.", "structure": {"origin_choice": 2, "cell": {"a": 7.797, "b": 9.627, "c": 10.077}, "sites": [["Sr", "8a", 0.125, 0.125, 0.125], ["Cu", "16f", 0.125, 0.4968, 0.125], ["S", "16g", 0.125, 0.125, 0.4177]], "relaxed_in": "r²SCAN", "starting_structure": "a calculated one from the Alexandria database"}, "values": {"band_gap_eV": 1.93, "gap_type": "direct", "valence_top_at": "Γ", "conduction_bottom_at": "Γ", "least_direct_gap_eV": 1.93, "band_gap_with_spin_orbit_eV": 1.92}, "ground_state": {"method": "r²SCAN", "program": "dft", "energy_above_hull_meV_per_atom": 82, "band_gap_eV": 1.2, "magnetic_order": "none"}, "notes_on_the_results": {"notes": ["The gap with spin–orbit coupling is HSE06's, less the 0.01 eV that the coupling takes from the gap in r²SCAN on this structure.", "The remaining notes are on the crystal's structure and ground state.", "Another structure of this formula, one built by analogy in space group Pnma, lies 71 meV per atom below the crystal."]}, "run_times": {"this_property": ["HSE06 single point with band energies (10 atoms, 105 k-points, bands at 3 k-points): 35 s on 16 vCPUs (Intel Xeon).", "r²SCAN+SOC single point with band energies (10 atoms, 4×4×4 k-mesh, with a search for the band edges over many further k-points): 9 s on 16 vCPUs (AMD EPYC).", "Together these used 12 vCPU-minutes.", "Of these, the runs added for a study of the band edges with spin–orbit coupling (methods run: r²SCAN+SOC) used 2.4 vCPU-minutes.", "A calculation may also rest on runs that weren't added for it."]}}